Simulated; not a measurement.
{"formula": "CuTiPSe5", "space_group": "P-1", "property": "point defect", "of": {"defect": "Cu vacancy", "site": ["Cu", "2i", 0.0355, 0.3471, 0.3714]}, "method": {"name": "HSE06 supercell at one k-point, with the atoms held where r²SCAN+rVV10 left them after a search in PBEsol, and corrected for its size", "program": "VASP 6.6.1, with our DFT code for the band gap and the permittivities, and pydefect 0.10.1 for the correction", "known_error": "This sort of defect wasn't checked systematically, but donors' levels deeper than 0.1 eV were 0.3 eV from measured ones on average, and anion vacancies' 0.5 eV; it binds localised holes less deeply than our study in r²SCAN, by up to 2 eV in the widest gaps."}, "notes": ["The remaining notes are on the crystal's structure and ground state.", "r²SCAN+rVV10 puts Cu's and Ag's filled d levels too high, so such a compound's gap is typically 0.6 to 1.1 eV too narrow, and can close."], "caution": "Some of these results are doubtful; see the notes after them.", "structure": {"cell": {"a": 7.29, "b": 7.202, "c": 15.276, "alpha": 78.32, "beta": 89.96, "gamma": 76.75}, "sites": [["Cu", "2i", 0.0355, 0.3471, 0.3714], ["Cu", "2i", 0.447, 0.732, 0.8628], ["Ti", "2i", 0.2256, 0.4997, 0.4998], ["Ti", "2i", 0.2727, 0.5028, 0.9999], ["P", "2i", 0.0649, 0.2148, 0.1554], ["P", "2i", 0.4636, 0.6578, 0.6478], ["Se", "2i", 0.0088, 0.4596, 0.8848], ["Se", "2i", 0.0616, 0.2289, 0.529], ["Se", "2i", 0.0925, 0.0806, 0.2943], ["Se", "2i", 0.1534, 0.8667, 0.9257], ["Se", "2i", 0.2516, 0.5549, 0.3283], ["Se", "2i", 0.275, 0.4438, 0.6717], ["Se", "2i", 0.3191, 0.1395, 0.0716], ["Se", "2i", 0.4122, 0.8996, 0.7113], ["Se", "2i", 0.4393, 0.7597, 0.4997], ["Se", "2i", 0.4754, 0.612, 0.1003]], "relaxed_in": "r²SCAN+rVV10", "starting_structure": "a guess, made by putting other elements into another crystal's structure, and relaxing or resizing it with learned potentials"}, "values": {"host_band_gap_eV": 0.93, "stable_charges": [0, -1], "further_charges_may_be_stable": true, "transition_levels": [{"charges": "0/-1", "above_valence_band_eV": null, "below_conduction_band_eV": null}]}, "ground_state": {"method": "r²SCAN+rVV10", "program": "our DFT code", "energy_above_hull_meV_per_atom": 0, "magnetic_order": "none"}, "notes_on_the_results": {"notes": ["Charges from +1 to −1 were calculated, in a supercell of 96 atoms whose images lie 11.4 Å apart. There, at one mean-value k-point, away from Γ, VASP relaxed six defect structures with PBEsol, and then, with r²SCAN+rVV10, the best at each charge that the defect held. A relaxation stops, often at its first step in the second functional, once it is predicted to gain under 4 meV more in the first or 8 meV in the second, and that gain is counted. One that runs out of steps may have up to 50 meV left. The size correction (after Kumagai and Oba) uses a static permittivity of 6.7 to 19.0 by axis, from our DFT code's perturbation theory with r²SCAN. That functional gives this crystal a direct gap of only 0.40 eV, so the permittivity is a rough one, from a coarse k-mesh that avoids the points of high symmetry. Of two sites it is on the one that is lowest at a charge of −1, by 0.02 eV in PBEsol. Its other charges were started only there, and on another site its levels may differ.", "VASP then ran HSE06 on three of the defect's structures and on the perfect cell, with the atoms held. Those are the states that were stable in r²SCAN or might become so, and the hybrid hasn't tested any other charge. The valence-band top is the perfect cell's highest level, moved by r²SCAN's step from its k-point to the true top, and the gap of 0.9 eV is HSE06's by our DFT code.", "As the Fermi level rises through the gap, the defect's charge goes from 0 to −1. (0/−1) isn't settled: at a charge of 0, not every starting structure settled in the search for a distortion that traps its hole. It isn't known whether the defect can turn positive.", "Counting from the valence-band top, the study from r²SCAN+rVV10's energies, in the same gap, has (0/−1) at 0.31 eV. That study's energy at a charge of 0 isn't plain r²SCAN's, whose self-interaction tends to spread a carrier. The trapped hole's energy is taken from its orbital, as calculated in the same structure without that carrier.", "At a charge of −1, its 4 nearest Se (at first 2.38 to 2.42 Å away) move by under 0.05 Å on average.", "With self-interaction taken out, the study in r²SCAN traps a hole 0.31 eV from the valence-band top, at a charge of 0. Methods can differ by half an eV or more on such a carrier, even on one structure.", "These further numbers aren't settled. A state at a charge of 0 isn't counted, since a carrier is bound less than in r²SCAN with its self-interaction taken out. If it is counted, then by HSE06's own states, at 0 and −1, (0/−1) lies 0.26 eV above the valence-band top.", "No starting structure put a second hole into the first one's distortion, so a state with two may lie lower than any here, which would deepen its level or add one."]}, "run_times": {"this_property": ["Our DFT code, r²SCAN single point, 2 runs (32 atoms): 12 s (16 k-points) and 31 s (60 k-points) on 16 vCPUs (AMD EPYC).", "Our DFT code, r²SCAN single point with band energies, 3 runs (32 atoms): from 21 s (24 k-points, bands at 4 k-points) to 87 s (36 k-points, bands at 134 k-points) on 16 vCPUs, summing to 2.4 min.", "Our DFT code, HSE06 single point with band energies (32 atoms, 12 k-points, bands at 2 k-points): 5.8 min on 32 vCPUs (Intel Xeon).", "Our DFT code, HSE06 single point (32 atoms, 12 k-points): 4.2 min on 32 vCPUs (Intel Xeon).", "Our DFT code, r²SCAN DFPT permittivity and Born charges with their ground state (32 atoms, 12 k-points): 32 min on 16 vCPUs (AMD EPYC).", "Our DFT code, r²SCAN DFPT Γ-point phonons with their ground state (32 atoms, 12 k-points): 2.6 min on 16 vCPUs (AMD EPYC).", "pydefect, finite-size charge corrections, 12 runs: 2 to 4 s each on 4 vCPUs, summing to 33 s.", "Its runs, timed or not, include those on the perfect crystal, and the semilocal search for the defect's structures."]}}